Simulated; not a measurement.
{"formula": "PbV2(P2O7)2", "space_group": "P-1", "property": "band gap and magnetic moments under pressure", "method": {"name": "r²SCAN+U (U = 1 eV on V), from cells of slightly less and more volume with the shape and atoms relaxed, at 0 K", "program": "dft", "known_error": "In our tests of r²SCAN on nine mostly stiff crystals without moments, the gap's dE/d ln V was on average 1.0 eV from the measured one and its dE/dP 7 meV per GPa, though a soft crystal's error per GPa can be many times that, and those tests say nothing of a magnet's slopes."}, "notes": ["The slopes leave out spin–orbit coupling, which can change them.", "The remaining notes are on the crystal's structure and ground state.", "In our tests on oxides, the gap in r²SCAN with a U missed measured ones by 0.5 eV on average, and was about as often too wide as too narrow.", "r²SCAN+U can choose the wrong magnetic order, or give one to a crystal that really has none."], "caution": "Some of these results are doubtful; see the notes after them.", "values": {"gap_slope_with_pressure_meV_per_GPa": 0.7, "gap_slope_with_log_volume_eV": -0.05, "least_direct_gap_slope_with_log_volume_eV": null, "log_moment_slope_with_log_volume": 0.09, "hydrostatic_bulk_modulus_GPa": 70.7}, "structure": {"cell": {"a": 4.821, "b": 7.137, "c": 7.925, "alpha": 89.37, "beta": 87.33, "gamma": 73.77}, "sites": [["Pb", "1a", 0, 0, 0], ["V", "1b", 0, 0, 0.5], ["V", "1e", 0.5, 0.5, 0], ["P", "2i", 0.0248, 0.3864, 0.2498], ["P", "2i", 0.3831, 0.2259, 0.7048], ["O", "2i", 0.0835, 0.2063, 0.3565], ["O", "2i", 0.1262, 0.6474, 0.9104], ["O", "2i", 0.1804, 0.0945, 0.7082], ["O", "2i", 0.2, 0.4411, 0.6496], ["O", "2i", 0.2948, 0.4473, 0.2063], ["O", "2i", 0.3781, 0.8285, 0.4288], ["O", "2i", 0.4811, 0.2395, 0.8856]], "relaxed_in": "r²SCAN+U (U = 1 eV on V)", "starting_structure": "a measured one from the Crystallography Open Database"}, "ground_state": {"method": "r²SCAN+U", "program": "dft", "energy_above_hull_meV_per_atom": 0, "band_gap_eV": 1.54, "band_gap_with_spin_orbit_eV": 1.54, "magnetic_order": "ferromagnetic", "kind_of_order_is_decided_in_this_method": false}, "notes_on_the_results": {"notes": ["With 2% less and more volume (steps of 0.02 in ln V), and the shape and atoms relaxed, in the same magnetic order, the pressure changes by +1.46 and −1.37 GPa, which is a bulk modulus of 70.7 GPa. Each 1% of volume changes a by 0.33%, b by 0.02% and c by 0.51%, and the angles too.", "The r²SCAN+U gap changes by +4 meV when squeezed and by +2 meV when stretched, so dE/d ln V is −0.05 eV and dE/dP is 0.7 meV per GPa. The two sides differ, so that slope is rough.", "The least direct gap changes by +7 meV when squeezed and by +1 meV when stretched. Those make no single slope. The squeezed side alone gives a dE/d ln V of −0.37 eV and the stretched side 0.05, and neither counts as a result.", "The integral of the spin density's size, which is 0.20 μB per atom, changes by −0.17% when squeezed and by +0.18% when stretched, so d ln m/d ln V is 0.09. The net moment doesn't change.", "A slope of under 1 eV in the volume is within the method's error, so even its sign is unsure.", "The remaining notes are on the crystal's structure and ground state.", "The magnetic order is undecided, since the lowest states are too close to rank with confidence.", "The gap depends on the order: in r²SCAN+U and on the same k-points, another state, with opposed spins and no net moment, has a gap that is 0.12 eV wider."]}, "run_times": {"this_property": ["r²SCAN+U relaxation in a fixed cell, 11 runs (21 atoms, 160 k-points, spin-polarised): from 72 s (4 steps) to 2.5 min (6 steps) on 16 vCPUs (AMD EPYC), summing to 20 min.", "r²SCAN+U single point with band energies, 3 runs (21 atoms, 160 k-points, spin-polarised): from 39 s (bands at 86 k-points) to 50 s (bands at 66 k-points) on 16 vCPUs (AMD EPYC), summing to 2.3 min.", "Together these used 6.0 vCPU-hours."]}}